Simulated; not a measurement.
{"formula": "Se2S", "space_group": "P2_1", "property": "a calculation that gave no result", "of": {"calculation": "a search for hops in a learned potential", "settings": {"ion": "S", "by": "interstitial"}}, "method": {"name": "a search for hops in a learned potential, for the crystal as relaxed in r²SCAN+rVV10", "program": "UPET 0.3.1, and the DFT code"}, "notes": ["The remaining notes are on the crystal's structure and ground state.", "The gap in r²SCAN+rVV10 is typically 20 to 30% too narrow, by our tests."], "caution": "The crystal's structure or ground state is in some doubt; see the notes after the results.", "structure": {"cell": {"a": 4.089, "b": 8.247, "c": 4.764, "beta": 89.32}, "sites": [["Se", "2a", -0.0172, 0, 0.4269], ["Se", "2a", 0.3748, 0.6044, 0.2187], ["S", "2a", -0.0367, 0.197, 0.1092]], "relaxed_in": "r²SCAN+rVV10", "starting_structure": "a calculated one from the Alexandria database"}, "ground_state": {"method": "r²SCAN+rVV10", "program": "dft", "energy_above_hull_meV_per_atom": 41, "magnetic_order": "none"}, "notes_on_the_results": {"notes": ["No barrier is given for interstitial S, since the search in the learned potential failed to reach the saddle of a hop that may decide the barrier, and a second search, in PET-OMat, gave no sound path either. So DFT had no sound path to calculate. The search ran in the learned potential PET-MAD, in a supercell of 48 atoms that repeats every 11.6 Å, with the crystal's lattice held. The interstitial and its saddles were then relaxed again in a cell of 288 atoms (20.7 Å), whose energies are given. The potential has no notion of charge. The interstitial can rest in several forms. Form A is a pair of S atoms 2.03 Å apart that share one S site. Form B, which is 0.48 eV higher, is at (0.67, 0.34, 0.20), with 3 Se at 2.81 to 3.28 Å and 1 S at 1.94 Å. Form C, which is 0.55 eV higher, is at (0.52, 0.43, 0.01), with 1 Se at 2.06 Å. Form D, which is 0.58 eV higher, is at (0.48, 0.29, 0.62), with 1 Se at 2.06 Å. Energies are counted from the interstitial's lowest form. The interstitial's lowest hops are one from form A to form B, in which 2 atoms move together, by 1.01 and 0.87 Å, with its saddle at 0.83 eV; one from form B to form C, of 1.33 Å, at 0.90 eV; one from form C to form C, in which 2 atoms move together, by 3.03 and 2.72 Å, at 1.23 eV; one from form B to form B, in which 2 atoms move together, by 3.16 and 1.76 Å, at 1.23 eV; one from form B to form C, in which 2 atoms move together, by 3.03 and 1.76 Å, at 1.27 eV. Of 40 candidate hops, 10 were followed to a saddle. As the potential relaxes them, without DFT, the hops that it followed to a saddle cross the crystal along a at 1.23 eV, which is at best an upper limit. That figure doesn't count as a value. Halfway along, and roughly relaxed by the potential in the smaller cell, one hop whose saddle wasn't reached lies at 0.80 eV. The search broke down there, so that is no result. Its band had its highest image at 9.23 eV when given up, which is no result either. The search was then repeated with PET-OMat as the potential. As the potential relaxes them, without DFT, the hops that it followed to a saddle cross the crystal along a at 1.15 eV, which is at best an upper limit. That figure doesn't count as a value. Halfway along, and roughly relaxed by the potential in the smaller cell, 2 hops whose saddles weren't reached lie at 0.32 eV (though its saddle is probably over 0.61) and 0.64 eV. The search broke down there, so that is no result. Their bands had their highest images at 7.22 eV and 6.56 eV when given up, which is no result either. Every barrier, place, length and energy here, but the perfect crystal's, comes from structures that the learned potential relaxed and DFT didn't. Fixed settings of the search for hops, unless a run says otherwise: BFGS relaxes the defect's forms to 0.015 eV/Å or for 150 steps, whichever comes first. Each hop is first relaxed halfway along, in up to 5 of the roomiest ways past the atoms in between. Only hops that may bear on a barrier, and a few more, get a band, by one of those ways. Another way gets one only if its middle lies below that band's top, so a lower way can be missed. A band starts with 5 to 9 images between its ends, and has springs of 1 eV/Å² and the improved tangent. FIRE moves it to 0.3 eV/Å or for 25 steps, and then, with its top image climbing and looser limits for the others, to 0.04 eV/Å or for 80 steps. A band that passes a resting place is split there. A top image that hasn't settled is then moved on its own, by BFGS. A hop is given up if its ends relax to other places, if over 0.12 eV/Å is left on its top image, or if an atom jumps over 2.2 Å between images. In a larger cell BFGS relaxes each form and saddle to 0.01 eV/Å or for 110 steps, with a saddle kept from moving along its unstable mode, or along its band if none is found. It counts as lost there if its fastest atom's distance to one of its 4 nearest neighbours changes by over 0.3 Å. Any band still running 120 minutes into the search is stopped, and so is any relaxation at 180 minutes. Fixed settings of the denser bands in PET-MAD: up to 12 hops that still have no saddle, and may decide the easiest path or the barrier that was asked for, get such bands from two starts, and keep the lower. Those have 7 to 35 images between their ends, whatever number the run has set, and springs of 5 eV/Å². FIRE moves them whole for up to 250 steps, and only then do their top images climb, by BFGS. They are given up 220 minutes into the search, and in this potential the search's other two limits on time are 180 minutes longer than usual. Within one search, any second potential only recalculates the energies, with no atom moved, and its figures aren't given here.", "The remaining notes are on the crystal's structure and ground state.", "Another structure of this formula, one built by analogy with a form of TeSe₂, in space group C2, lies 6 meV per atom below the crystal."]}, "run_times": {"this_calculation": ["The learned potential PET-MAD, relaxations and nudged elastic bands for an interstitial's hops, then single points of the smaller cell in PET-OMat (49 atoms, at least 10 paths, minima and saddles relaxed again with 289 atoms): 3.9 h on 16 vCPUs (Intel Xeon).", "The learned potential PET-OMat, relaxations and nudged elastic bands for an interstitial's hops, then single points of the smaller cell in PET-MAD (49 atoms, at least 17 paths, minima and saddles relaxed again with 289 atoms): 3.2 h on 16 vCPUs (Intel Xeon).", "Together these used 114 vCPU-hours."]}}